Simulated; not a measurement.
{"formula": "TeCl4", "space_group": "C2/c", "property": "relaxed structure and ground state", "method": {"name": "r²SCAN", "program": "dft", "spin_orbit_shift_from": {"band gap": "r²SCAN+SOC", "formation energy": "r²SCAN+SOC"}, "in_general": "The crystal is relaxed with density functional theory in a plane-wave PAW code, using r²SCAN, a meta-GGA functional, with spin. DFT starts from a learned potential's guess (PET-MAD or PET-OMat) where that lies near the starting structure, and from the starting structure too where the guess goes far. A few collinear magnetic orders are tried wherever a moment survives, and the relaxation keeps the starting symmetry unless such an order lowers it. All this is at 0 K, for perfectly ordered crystals, without zero-point energy, spin–orbit coupling, a Hubbard U or long-range dispersion forces.", "caveats": ["The edges weren't searched for, so the gap with spin–orbit coupling may be narrower."]}, "structure": {"cell": {"a": 17.297, "b": 10.714, "c": 15.487, "beta": 116.74}, "sites": [["Te", "8f", 0.0013, 0.2333, 0.3904], ["Te", "8f", 0.1405, 0.4795, 0.8191], ["Cl", "8f", 0.0004, 0.4936, 0.8767], ["Cl", "8f", 0.0006, 0.0148, 0.3772], ["Cl", "8f", 0.1092, 0.2419, 0.0617], ["Cl", "8f", 0.1144, 0.2413, 0.5475], ["Cl", "8f", 0.1293, 0.248, 0.3146], ["Cl", "8f", 0.1309, 0.2603, 0.8115], ["Cl", "8f", 0.2413, 0.4925, 0.7569], ["Cl", "8f", 0.2431, 0.4846, 0.9825]], "relaxed_in": "r²SCAN", "starting_structure": "a measured one from the Crystallography Open Database", "before_relaxation": {"space_group": "C2/c", "cell": {"a": 17.076, "b": 10.404, "c": 15.252, "beta": 116.82}, "sites": [["Te", "8f", 0.0026, 0.233, 0.3911], ["Te", "8f", 0.1421, 0.4726, 0.819], ["Cl", "8f", 0.0004, 0.4872, 0.8784], ["Cl", "8f", 0.0009, 0.0115, 0.3774], ["Cl", "8f", 0.1064, 0.2408, 0.0585], ["Cl", "8f", 0.1166, 0.2384, 0.5472], ["Cl", "8f", 0.1334, 0.2482, 0.3156], ["Cl", "8f", 0.1339, 0.2503, 0.8107], ["Cl", "8f", 0.2426, 0.4855, 0.7566], ["Cl", "8f", 0.2451, 0.4745, 0.9826]]}}, "values": {"volume_Å3_per_atom": 32.04, "density_g_per_cm3": 2.79, "formation_energy_eV_per_atom": -0.737, "cohesive_energy_eV_per_atom": 2.23, "band_gap_eV": 3.34, "least_direct_gap_eV": 3.4, "formation_energy_with_spin_orbit_eV_per_atom": -0.727, "band_gap_with_spin_orbit_eV": 3.14, "magnetic_order": "none"}, "measured": ["Measured at an unlisted temperature: a = 17.076 Å, b = 10.404 Å, c = 15.252 Å and β = 116.82° (Buss and Krebs, Inorganic Chemistry 10, 2795, 1971; COD 4344202). The relaxed volume is 6.0% larger. In the measured cell, the relaxed fractional coordinates put every atom within 0.12 Å of its measured place."], "notes_on_the_results": {"notes": ["Relaxed TeCl₄: space group C2/c, 40 atoms in the primitive cell, 32.04 Å³ per atom, 2.79 g/cm³", "Neighbours: Te1 and Te2 have 6 Cl (3 at 2.34 to 2.35 and 3 at 2.92 to 2.96 Å) [TeCl₃ trigonal pyramid]. Cl1 and Cl5 have 3 Te at 2.92 to 2.96 Å. Cl2, Cl3, Cl4, Cl6, Cl7 and Cl8 have 1 Te at 2.34 to 2.35 Å.", "The strongest bonds, judged by their lengths, form separate Te₄Cl₁₆ groups, and the shortest contact between those is Cl–Cl at 3.76 Å.", "Formation energy: −0.737 eV per atom, from trigonal Te (space group P3_121) and Cl₂ molecules.", "Magnetism: no moments survive from a start with parallel spins.", "Band gap (r²SCAN): 3.34 eV, indirect, from a point near k = (0.68, 0, −0.38) to the zone-boundary point k = (0.5, 0.5, 0). The least direct gap is 3.40 eV, at the zone-boundary point k = (0.5, 0.5, 0). Here k is in the reciprocal axes of the conventional cell.", "Band gap in r²SCAN, with spin–orbit coupling: 3.14 eV, against 3.34 eV without it. The edges weren't searched for, so the gap with it may be narrower. With it the least direct gap is 3.18 eV.", "In r²SCAN the coupling raises the formation energy by 0.010 eV per atom, to −0.727."]}, "run_times": {"this_calculation": ["The learned potential PET-MAD, first guess at the structure, which DFT may not use (40 atoms): 17 s on 4 vCPUs (AMD EPYC).", "r²SCAN single point, 2 runs (40 atoms): 12 s (9 k-points) and 15 s (15 k-points, spin-polarised) on 16 vCPUs (AMD EPYC).", "r²SCAN relaxation, 2 runs (40 atoms): 17 s (45 k-points, 2 steps) and 34 s (15 k-points, 9 steps) on 16 vCPUs (AMD EPYC).", "r²SCAN single point with band energies, 3 runs (40 atoms, 15 k-points): from 20 s (bands at 15 k-points) to 26 s (bands at 36 k-points) on 16 vCPUs (AMD EPYC), summing to 69 s.", "r²SCAN+SOC single point with band energies (40 atoms, 9 k-points, bands at 12 k-points): 38 s on 16 vCPUs (AMD EPYC).", "Together these used 50 vCPU-minutes."]}}